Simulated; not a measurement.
{"formula": "CrNi3", "space_group": "Pm-3m", "property": "magnetic ground state among collinear orders", "method": {"name": "r²SCAN", "program": "dft", "known_error": "On metals of V to Ni other than oxides and halides in our tests, it told rightly whether a magnet has a net moment or is an antiferromagnet in 82 of 96, made strong magnets' net moments 14% too large on average, and gave moments to 13 of 22 that have no magnetic order. Its competing phases and elements may have used any of our builds. Put on one zero, their energies agreed within 0.13 meV per atom in nine of ten, but about one magnetic run in fifty ended in another state."}, "notes": ["The moments are spins alone, and a site's is that within a sphere whose radius is about 0.4 of its atom's shortest bond.", "The polarisation is averaged over about 0.1 eV.", "Moments that are too large can reverse the polarisation's sign, as they do in iron.", "r²SCAN puts the magnetic metals Cr, Fe and Co too low in energy beside many of their compounds, so one that has been made can seem unstable, most of all where that element is among its competing phases.", "In our tests r²SCAN made most magnetic metals' net moments too large, a few by over half. A weak moment can be several times too large, and even a large one may not be real."], "caution": "Some of these results are doubtful; see the notes after them.", "values": {"magnetic_order": "ferromagnetic", "kind_of_order_is_decided_in_this_method": true, "net_moment_μB_per_formula_unit": 2.21, "magnetisation_T": 0.59, "site_moments_μB": {"Cr": 2.56, "Ni": -0.18}, "spin_polarisation_at_fermi_level_percent": 90, "list_of_orders": [{"order": "spins opposed in all of the Cr–Cr pairs at 3.53 Å", "energy_meV_per_magnetic_atom": -1.4}, {"order": "parallel spins", "energy_meV_per_magnetic_atom": 0}, {"order": "spins opposed in 1/6 of the Cr–Cr pairs at 3.53 Å", "energy_meV_per_magnetic_atom": 73}, {"order": "spins opposed in 1/3 of the Cr–Cr pairs at 3.53 Å", "energy_meV_per_magnetic_atom": 203}]}, "structure": {"cell": {"a": 3.528}, "sites": [["Cr", "1a", 0, 0, 0], ["Ni", "3c", 0, 0.5, 0.5]], "relaxed_in": "r²SCAN", "starting_structure": "a calculated one from the Materials Project"}, "ground_state": {"method": "r²SCAN", "program": "dft", "energy_above_hull_meV_per_atom": 22}, "notes_on_the_results": {"notes": ["By their coarse meshes of k-points, the list's energies can be several meV off.", "This is the lowest state found from six collinear starts. The list's distances and energies, per Cr, are from rougher runs with fewer k-points, on the structure relaxed from parallel spins. With the two compared states relaxed and with the full k-points, the best other state lies 24 meV per Cr higher. The list leaves out further states, from +205 up."]}}